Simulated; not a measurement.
{"formula": "Ag2HgSiS4", "space_group": "I-42m", "property": "point defect", "of": {"defect": "S on Hg's site"}, "method": {"name": "HSE06 supercell at one k-point, with the atoms held where r²SCAN left them after a search in PBEsol, and corrected for its size", "program": "VASP 6.6.1, with our DFT code for the band gap and the permittivities, and pydefect 0.10.1 for the correction"}, "notes": ["Charges from +4 to −2 were calculated, in a supercell of 48 atoms whose images lie 10.5 Å apart. There, at one mean-value k-point, away from Γ, VASP relaxed 24 defect structures with PBEsol, and then, with r²SCAN, the best at each charge that the defect held. A relaxation stops, often at its first step in the second functional, once it is predicted to gain under 4 meV more in the first or 8 meV in the second, and that gain is counted. One that runs out of steps may have up to 50 meV left. The size correction (after Kumagai and Oba) uses a static permittivity of 9.4 to 15.1 by axis.", "VASP then ran HSE06 on four of the defect's structures and on the perfect cell, with the atoms held. Those are the states that were stable in r²SCAN or might become so, and the hybrid hasn't tested any other charge. The valence-band top is the perfect cell's highest level, moved by r²SCAN's step from its k-point to the true top, and the gap of 1.5 eV is HSE06's by our DFT code. These values leave out spin–orbit coupling, which hardly changes the ground state's gap.", "Only the nearest neighbours are listed, so longer bonds may be left out.", "The remaining notes are on the crystal's structure and ground state.", "r²SCAN puts Cu's and Ag's filled d levels too high, so such a compound's gap is typically 0.6 to 1.1 eV too narrow, and can close."], "caution": "Some of these results are doubtful; see the notes after them.", "values": {"host_band_gap_eV": 1.53, "stable_charges": [0, -2], "transition_levels": [{"charges": "0/-2", "above_valence_band_eV": 1.28, "below_conduction_band_eV": 0.25}]}, "structure": {"cell": {"a": 5.567, "c": 11.573}, "sites": [["Ag", "4d", 0, 0.5, 0.25], ["Hg", "2a", 0, 0, 0], ["Si", "2b", 0, 0, 0.5], ["S", "8i", 0.2155, 0.2155, 0.3873]], "relaxed_in": "r²SCAN", "starting_structure": "a calculated one, made by putting other elements into a structure from the Materials Project or the Crystallography Open Database and relaxing it with the learned potential PET-OMat"}, "ground_state": {"method": "r²SCAN", "program": "our DFT code", "energy_above_hull_meV_per_atom": 10, "magnetic_order": "none"}, "notes_on_the_results": {"notes": ["As the Fermi level rises through the gap, the defect's charge goes from 0 to −2. (0/−2) lies 1.28 eV above the valence-band top and 0.25 eV below the conduction-band bottom. It takes more than one electron at once (negative U), and there the charge −1 lies 0.23 eV higher. No positive state was found to be stable in the gap (though the crossing (+1/0) lies only 0.04 eV inside the valence band).", "Counting from the valence-band top, the study from r²SCAN's energies, in the same gap, has (0/−2) at 1.17 eV.", "At a charge of 0, it has 2 S at 2.08 Å, where Hg had 4 S at 2.59 Å (of which 2 S are now 3.12 to 3.20 Å away), and lies 0.9 Å off the site. At a charge of −2, it has 1 S at 2.08 Å and 2 Ag at 2.49 Å, where Hg had 4 S at 2.59 Å (of which 3 S are now 3.30 to 3.41 Å away), and lies 1.5 Å off the site, and 2 Ag atoms have moved 1.1 to 1.2 Å towards the defect's site.", "That near the conduction-band bottom, and at so high a charge, (0/−2) may not lie in the gap at all, given the error of the correction for the cell's size.", "The remaining notes are on the crystal's structure and ground state.", "The crystal lies 10 meV per atom above another structure of this formula, one built by analogy with a form of Cu₂HgSiS₄, in space group Pmn2_1."], "on_the_method": {"known_error": "This sort of defect wasn't checked systematically, but donors' levels deeper than 0.1 eV were 0.3 eV from measured ones on average, and anion vacancies' 0.5 eV."}}, "run_times": {"this_property": ["Our DFT code, HSE06 single point with band energies (8 atoms, 75 k-points, bands at 3 k-points): 37 s on 16 vCPUs (AMD EPYC).", "Our DFT code, r²SCAN single point with band energies (8 atoms, 147 k-points, bands at 4 k-points): 7 s on 4 vCPUs (AMD EPYC).", "Our DFT code, r²SCAN DFPT Γ-point phonons, permittivity and Born charges with their ground state (8 atoms, 147 k-points, 8×8×8 k-mesh for the density and further k-points of its own for the field's response): 43 s on 16 vCPUs (AMD EPYC).", "Our DFT code, r²SCAN DFPT Γ-point phonons with their ground state (8 atoms, 600 k-points): 47 s on 16 vCPUs (AMD EPYC).", "pydefect, finite-size charge corrections, 24 runs: 2 to 5 s each on 4 vCPUs (AMD EPYC), summing to 70 s.", "Its runs, timed or not, include those on the perfect crystal, and the semilocal search for the defect's structures."]}}